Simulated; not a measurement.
{"formula": "LaRhGe", "space_group": "P2_1/c", "property": "electric field gradients and quadrupole couplings", "method": {"name": "r²SCAN", "program": "dft", "known_error": "In our tests on 74 crystals, 83 quadrupole couplings of various elements lay typically 10% from the measured ones, and within 25% four times in five, though small ones can be far off."}, "notes": ["The gradients are for atoms at rest. Vzz is the tensor's principal value of largest size. A coupling is the size of eQVzz/h, for the isotope's tabulated quadrupole moment Q (Stone, IAEA, INDC(NDS)-0833, 2021)."], "caution": "Some of these results are doubtful; see the notes after them.", "values": {"sites": {"La": {"Vzz_1e21_V_per_m2": 4.64, "asymmetry": 0.61, "Vzz_axis": "at 69° to its shortest bond (to Rh)", "isotope": "139La", "quadrupole_coupling_size_MHz": 23.1, "highest_NQR_line_MHz": 4.76}, "Rh": {"Vzz_1e21_V_per_m2": 17.4, "asymmetry": 0.42}, "Ge": {"Vzz_1e21_V_per_m2": -10.7, "asymmetry": 0.95, "isotope": "73Ge", "quadrupole_coupling_size_MHz": 50.6, "highest_NQR_line_MHz": 7.78}}}, "structure": {"cell": {"a": 6.136, "b": 6.447, "c": 7.915, "beta": 122.97}, "sites": [["La", "4e", 0.2136, 0.1363, 0.4143], ["Rh", "4e", 0.3601, 0.6055, 0.3146], ["Ge", "4e", 0.2525, 0.6227, 0.5712]], "relaxed_in": "r²SCAN", "starting_structure": "a calculated one from the Alexandria database"}, "ground_state": {"method": "r²SCAN", "program": "dft", "energy_above_hull_meV_per_atom": 0, "magnetic_order": "none"}, "notes_on_the_results": {"notes": ["At Rh and Ge, a coarser mesh of k-points may change the gradient by up to a quarter, or by 0.04 × 10²¹ V/m² where it is small.", "Where the asymmetry is near 1, Vzz's sign and axis say little."]}, "run_times": {"this_property": ["r²SCAN single point with electric field gradients, 2 runs (12 atoms): 19 s (336 k-points) and 32 s (720 k-points) on 16 vCPUs (AMD EPYC)."]}}